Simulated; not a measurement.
{"formula": "Fe2Co2Pt3", "space_group": "Cmmm", "property": "Bader charges", "method": {"name": "r²SCAN, with Bader's analysis of the density", "program": "our DFT code", "known_error": "In our tests on over 100 crystals, our DFT code's and VASP's mean charges of an element differed by 0.01 e in the median, and by about 0.3 e at most, in perchlorates, where our DFT code's match a calculation with all the electrons."}, "notes": ["A Bader charge is not an oxidation state: in a salt it's usually smaller, and in an alloy it also counts how the atoms share the space.", "Our own script averages the atoms' charges, and gives any maximum of the density on a bond between two like atoms of a non-metal or metalloid to those atoms.", "Electrons between the atoms, as in an electride, count as an atom's unless the density has a maximum there.", "The values leave out spin–orbit coupling.", "The remaining notes are on the crystal's structure and ground state.", "r²SCAN puts the magnetic metals Cr, Fe and Co too low in energy beside many of their compounds, so one that has been made can seem unstable, most of all where that element is among its competing phases.", "r²SCAN can give a metal moments that are too large, or that the real one lacks, and can choose the wrong order."], "values": {"mean_charges_e": {"Fe": 0.73, "Co": 0.38, "Pt": -0.74}, "mean_basin_volumes_Å3": {"Fe": 10.3, "Co": 10.1, "Pt": 17.5}}, "structure": {"cell": {"a": 3.941, "b": 17.749, "c": 2.671}, "sites": [["Fe", "4i", 0, 0.0755, 0], ["Co", "4i", 0, 0.2154, 0], ["Pt", "2c", 0.5, 0, 0.5], ["Pt", "4j", 0, 0.347, 0.5]], "relaxed_in": "r²SCAN", "starting_structure": "a calculated one from the Alexandria database"}, "ground_state": {"method": "r²SCAN", "program": "our DFT code", "energy_above_hull_meV_per_atom": 64, "magnetic_order": "ferromagnetic"}, "run_times": {"this_property": ["Our DFT code, r²SCAN single point with Bader charges (7 atoms, 1,040 k-points, spin-polarised): 31 s on 16 vCPUs (AMD EPYC)."]}}